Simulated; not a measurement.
{"formula": "Mo9O25", "space_group": "Pc", "property": "band gap", "method": {"name": "HSE06, without phonons or spin–orbit coupling", "program": "dft", "known_error": "In our tests HSE06 left no gap in two magnets that are measured to have one of about 1 eV or more."}, "notes": ["The calculation keeps the crystal's symmetry, so it could miss a gap that needs orbitals or charges to order, or atoms to pair.", "Spin–orbit coupling, which is left out, can open a gap in a partly filled 4d or 5d shell.", "An atomic sphere holds only a third to three quarters of a 4d or 5d ion's spin.", "The remaining notes are on the crystal's structure and ground state.", "The gap in r²SCAN+U may be too narrow, but a U on Mo or W can also open a gap in a crystal that is really a metal.", "r²SCAN+U can choose the wrong magnetic order, or give one to a crystal that really has none.", "With a U, an order of the d orbitals can distort a crystal far more than it really does."], "structure": {"cell": {"a": 6.788, "b": 5.518, "c": 27.994, "beta": 96.11}, "sites": [["Mo", "2a", 0, 0.2398, 0], ["Mo", "2a", 0.0808, 0.2554, 0.6616], ["Mo", "2a", 0.1857, 0.2397, 0.3148], ["Mo", "2a", 0.3802, 0.2447, 0.1061], ["Mo", "2a", 0.4947, 0.2585, 0.7629], ["Mo", "2a", 0.5739, 0.2415, 0.4213], ["Mo", "2a", 0.6901, 0.255, 0.5522], ["Mo", "2a", 0.7805, 0.2425, 0.211], ["Mo", "2a", 0.8841, 0.2512, 0.8698], ["O", "2a", 0.0142, 0.0077, 0.3541], ["O", "2a", 0.0258, 0.4888, 0.8508], ["O", "2a", 0.043, 0.2496, 0.9385], ["O", "2a", 0.2288, 0.2436, 0.0364], ["O", "2a", 0.2364, 0.4889, 0.1235], ["O", "2a", 0.2401, 0.0041, 0.6232], ["O", "2a", 0.2837, 0.2531, 0.7086], ["O", "2a", 0.3224, 0.0135, 0.798], ["O", "2a", 0.3286, 0.4799, 0.2956], ["O", "2a", 0.3475, 0.2495, 0.3841], ["O", "2a", 0.5316, 0.2554, 0.483], ["O", "2a", 0.5495, 0.4978, 0.57], ["O", "2a", 0.5569, 0.0031, 0.5691], ["O", "2a", 0.5755, 0.2453, 0.1529], ["O", "2a", 0.6229, 0.003, 0.7394], ["O", "2a", 0.6273, 0.4991, 0.7398], ["O", "2a", 0.6857, 0.248, 0.8232], ["O", "2a", 0.6993, 0.0275, 0.9099], ["O", "2a", 0.7183, 0.4883, 0.4067], ["O", "2a", 0.8594, 0.4907, 0.0139], ["O", "2a", 0.8704, 0.0245, 0.5122], ["O", "2a", 0.8914, 0.2579, 0.5976], ["O", "2a", 0.9404, 0.0127, 0.6815], ["O", "2a", 0.9431, 0.4993, 0.6822], ["O", "2a", 0.9874, 0.2411, 0.2684]], "relaxed_in": "r²SCAN+U (U = 2.7 eV on Mo)", "starting_structure": "a calculated one from the Materials Project"}, "values": {"band_gap_eV": 0.0, "sizes_of_the_largest_moments_within_atomic_spheres_μB": {"Mo": 0.9}}, "ground_state": {"method": "r²SCAN+U", "program": "dft", "energy_above_hull_meV_per_atom": 5, "band_gap_eV": 0.71, "magnetic_order": "antiferromagnetic"}, "notes_on_the_results": {"notes": ["The valence and conduction bands overlap, by at least 0.68 eV.", "The remaining notes are on the crystal's structure and ground state.", "The crystal's relaxation began in space group P2/c with 68 atoms in the primitive cell, and didn't keep that symmetry."]}, "run_times": {"this_property": ["HSE06 single point with band energies, 2 runs (136 atoms, 4 k-points, bands at 1 k-point, spin-polarised): 2.5 min each on 32 vCPUs (AMD EPYC).", "PBEsol+U single point, 4 runs (136 atoms, 4 k-points, spin-polarised): 25 to 61 s each on 16 vCPUs (AMD EPYC), summing to 2.6 min.", "PBEsol+U search for the lowest filling of the orbitals (136 atoms, 4 k-points, spin-polarised, light settings): 10 min on 32 vCPUs (Intel Xeon).", "Together these used 8.7 vCPU-hours."]}}